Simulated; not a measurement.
{"formula": "K3Na2TiF9", "space_group": "P-3m1", "property": "refractive index and optical absorption", "method": {"name": "r²SCAN by independent particles, moved to HSE06's gap, without excitons, local fields, phonons or spin–orbit coupling", "program": "dft", "known_error": "In our tests on 54 crystals with direct gaps over 1.2 eV, it missed the refractive index measured below the gap by 3% on average, while Abbe numbers were about a quarter too high, and absorption near the edge was often only half the measured."}, "notes": ["The onsets share the error of HSE06's gap. We have no test on such crystals, and in our tests on other compounds of early transition metals HSE06 was usually wider than the measured gap, mostly an edge of absorption, by 0.4 to 1.0 eV.", "The remaining notes are on the crystal's structure and ground state.", "The gap of a halide in r²SCAN is typically 25 to 35% too narrow, by our tests."], "values": {"refractive_index_at_long_wavelengths": 1.44, "electronic_permittivity": 2.07, "refractive_index_at_589_nm": 1.45, "refractive_index_at_589_nm_by_polarisation": {"across c": 1.45, "along c": 1.46}, "birefringence_at_long_wavelengths": 0.009, "birefringence_at_589_nm": 0.01, "abbe_number": 61, "onset_of_direct_absorption_at_1_per_μm_eV": 5.27, "onset_above_band_gap_eV": 0.64, "onset_of_direct_absorption_at_10_per_μm_eV": 7.65, "direct_absorption_at_589_nm_per_μm": 0, "efficiency_of_an_ideal_solar_cell_0.5_μm_thick_by_direct_absorption_percent": 0.0}, "structure": {"cell": {"a": 5.962, "c": 7.417}, "sites": [["K", "1a", 0, 0, 0], ["K", "2d", "1/3", "2/3", 0.2572], ["Na", "2d", "1/3", "2/3", 0.8253], ["Ti", "1b", 0, 0, 0.5], ["F", "3e", 0.5, 0, 0], ["F", "6i", 0.148, 0.852, 0.6459]], "relaxed_in": "r²SCAN", "starting_structure": "a calculated one from the Alexandria database"}, "ground_state": {"method": "r²SCAN", "program": "dft", "energy_above_hull_meV_per_atom": 34, "magnetic_order": "none"}, "notes_on_the_results": {"notes": ["Every transition is moved up by 1.63 eV, which makes the least direct gap 4.63 eV, as in HSE06. That is also its band gap.", "The transition across r²SCAN's least direct gap, at Γ, is forbidden or nearly so: its Kane energy 2|p|²/m is under 0.01 eV. The first transition at that point whose mean Kane energy is 1 eV or more lies 3.03 eV higher.", "Direct absorption that is under 1 per μm, but can still matter in a thick piece, begins at the least direct gap of 4.63 eV.", "The polarisations' onsets lie close together: their spread, from where one reaches 1 per μm to where all do, is 0.01 eV.", "Up to 12 eV, the mean ε₂, smoothed by 0.1 eV, has 5 peaks, of which the lowest in energy and the most prominent are 0.23 at 5.4 eV, 4.9 at 7.9 eV, 3.2 at 10.5 eV and 3.3 at 11.4 eV."]}, "run_times": {"this_property": ["HSE06 single point with band energies (15 atoms, 48 k-points, bands at 4 k-points): 37 s on 16 vCPUs (Intel Xeon).", "r²SCAN single point with independent-particle optics (15 atoms, 100 k-points, 113 bands, k·p interpolation between the k-points): 41 s on 4 vCPUs (Intel Xeon).", "r²SCAN single point with independent-particle optics (15 atoms, 100 k-points, 1 k-point for the optics, 30 empty bands): 18 s on 4 vCPUs (Intel Xeon).", "Together these used 14 vCPU-minutes."]}}